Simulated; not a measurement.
{"formula": "RbC4O2N2H3S", "space_group": "C2/m", "property": "electronic permittivity and Born charges", "method": {"name": "HSE06 perturbation theory, with the ions held, on the structure from r²SCAN", "program": "dft", "known_error": "In our tests of HSE06 on 19 crystals without moments, the electronic permittivity was typically 2% from the measured one, and at worst 35% too low, but no tested crystal was molecular or hydrogen-bonded."}, "notes": ["The indices and the reflectance, at normal incidence, hold well below the gap and above the vibrations, and the polarisability is by Clausius and Mossotti's relation. A single permittivity is a mean over directions, and the single index and the reflectance follow from the mean electronic permittivity. The principal indices are listed lowest first, and the birefringence is their spread.", "Tensors have x along a and y in the plane of a and b, and a Born tensor is that of the atom at its site's listed position, with a row for each direction of the field. An element's sites are numbered in the structure's order.", "The structure's stability wasn't tested in HSE06.", "The remaining notes are on the crystal's structure and ground state.", "The gap in r²SCAN is typically 20 to 30% too narrow, by our tests."], "caution": "Some of these results are doubtful; see the notes after them.", "structure": {"cell": {"a": 7.691, "b": 11.765, "c": 7.581, "beta": 100.38}, "sites": [["Rb", "4g", 0, 0.2501, 0], ["C", "4i", 0.1763, 0, 0.7187], ["C", "4i", 0.2737, 0, 0.3825], ["C", "8j", 0.2075, 0.1032, 0.6396], ["O", "8j", 0.197, 0.2003, 0.7077], ["N", "8j", 0.2447, 0.4025, 0.5295], ["H", "4i", 0.1381, 0, 0.8487], ["H", "8j", 0.2258, 0.3268, 0.5931], ["S", "4i", 0.3151, 0, 0.1709]], "relaxed_in": "r²SCAN", "starting_structure": "a measured one from the Crystallography Open Database"}, "values": {"electronic_permittivity": 2.92, "refractive_index": 1.71, "principal_refractive_indices": [1.479, 1.792, 1.832], "birefringence": 0.353, "reflectance_below_the_gap": 0.068, "electronic_polarisability_Å3_per_formula_unit": 15.7, "electronic_permittivity_tensor": [[2.35, 0, -0.4], [0, 3.21, 0], [-0.4, 0, 3.2]], "born_charges_e": [{"site": "Rb", "mean": 1.36, "tensor": [[1.23, 0, -0.14], [0, 1.29, 0], [-0.01, 0, 1.55]]}, {"site": "C1", "mean": -1.13, "tensor": [[-0.56, 0, -0.08], [0, -2.27, 0], [-0.03, 0, -0.55]]}, {"site": "C2", "mean": 1.56, "tensor": [[0.58, 0, -0.97], [0, 1.38, 0], [-1.01, 0, 2.74]]}, {"site": "C3", "mean": 1.91, "tensor": [[0.65, -0.08, -0.49], [0, 3.38, 0.44], [-0.62, 0.47, 1.69]]}, {"site": "O", "mean": -1.72, "tensor": [[-0.74, 0.12, 0.17], [0.12, -3.22, -0.61], [0.2, -0.57, -1.21]]}, {"site": "N", "mean": -1.3, "tensor": [[-0.55, 0.25, 0.61], [0.06, -1.53, -0.29], [0.71, -0.69, -1.83]]}, {"site": "H1", "mean": 0.16, "tensor": [[0.19, 0, 0.1], [0, 0.04, 0], [0.17, 0, 0.25]]}, {"site": "H2", "mean": 0.68, "tensor": [[0.3, 0.1, 0.01], [0.29, 1.5, -0.58], [-0.03, -0.19, 0.25]]}, {"site": "S", "mean": -1.08, "tensor": [[-0.76, 0, 0.5], [0, -0.69, 0], [0.38, 0, -1.79]]}]}, "ground_state": {"method": "r²SCAN", "program": "dft", "energy_above_hull_meV_per_atom": 78, "magnetic_order": "none"}, "notes_on_the_results": {"notes": ["Those differ slightly, which adds to the error of any difference between the runs, and can by itself fail a check.", "The field's k-mesh was a little too coarse. So HSE06's response is corrected by two thirds of the change that r²SCAN shows from that mesh to a converged one, since HSE06's electronic permittivity changed by about that share in our tests. Uncorrected, the mean electronic permittivity is 2.90."]}, "run_times": {"this_property": ["HSE06 single point (26 atoms, 8 k-points): 16 s on 16 vCPUs (Intel Xeon).", "HSE06 DFPT permittivity and Born charges with their ground state (26 atoms, 8 k-points): 8.0 min on 16 vCPUs (Intel Xeon).", "r²SCAN DFPT permittivity and Born charges with their ground state (26 atoms, 8 k-points): 57 s on 16 vCPUs (Intel Xeon).", "r²SCAN DFPT permittivity and Born charges with their ground state (26 atoms, 30 k-points, further k-points of its own for the field's response): 15 s on 16 vCPUs (AMD EPYC).", "Together these used 2.5 vCPU-hours."]}}